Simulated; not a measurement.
{"formula": "Ga2Sn", "space_group": "P6_3/mmc", "property": "electric field gradients and quadrupole couplings", "method": {"name": "r²SCAN", "program": "dft", "known_error": "In our tests on 74 crystals, 83 quadrupole couplings of various elements lay typically 10% from the measured ones, and within 25% four times in five, though small ones can be far off."}, "notes": ["The gradients are for atoms at rest. Vzz is the tensor's principal value of largest size. A coupling is the size of eQVzz/h, for the isotope's tabulated quadrupole moment Q (Stone, IAEA, INDC(NDS)-0833, 2021). A site's number counts its element's sites in the structure's order.", "Spin–orbit coupling is left out, which can move the gradients at and beside Sn. In our tests it moved some heavy elements' by next to nothing, and Bi's in Bi₂Se₃ by over half.", "The remaining notes are on the crystal's structure and ground state.", "r²SCAN puts grey tin, the reference for Sn, about 0.1 eV per atom too far below white tin, the metal (against the real difference in Mehl et al., arXiv:2010.07168). So a metal's formation energy can be about 0.1 eV too high for each Sn atom, as our fit to measured intermetallics also finds, with a wide scatter. That changes its energy above the hull only where elemental Sn is a competing phase."], "caution": "Some of these results are doubtful; see the notes after them.", "structure": {"cell": {"a": 5.612, "c": 9.276}, "sites": [["Ga", "2a", 0, 0, 0], ["Ga", "6h", 0.1709, 0.3418, 0.25], ["Sn", "4f", "1/3", "2/3", 0.5689]], "relaxed_in": "r²SCAN", "starting_structure": "a calculated one from the Open Quantum Materials Database"}, "values": {"sites": {"Ga1": {"Vzz_1e21_V_per_m2": -2.28, "asymmetry": 0.0, "Vzz_axis": "along c", "isotope": "69Ga", "quadrupole_coupling_size_MHz": 9.41, "highest_NQR_line_MHz": 4.71}, "Ga2": {"Vzz_1e21_V_per_m2": -1.99, "asymmetry": 0.5, "Vzz_axis": "at right angles to c", "isotope": "69Ga", "quadrupole_coupling_size_MHz": 8.23, "highest_NQR_line_MHz": 4.28}, "Sn": {"Vzz_1e21_V_per_m2": null}}}, "ground_state": {"method": "r²SCAN", "program": "dft", "energy_above_hull_meV_per_atom": 212, "magnetic_order": "none"}, "notes_on_the_results": {"notes": ["In 10²¹ V/m², Vzz comes out as −0.85 (asymmetry 0.00) at Sn. That isn't given as a value, since it changes much with the k-points.", "At Ga2, a coarser mesh of k-points changes the gradient by 5%.", "By Löwdin's projections, Ga1's p orbital along the axis of Vzz holds 0.63 electrons, and the two across it 0.62 each on average; Ga2's p orbital along the axis of Vzz holds 0.62 electrons, and the two across it 0.61 each on average. These counts move charge from anions to cations, so they compare only between sites with like neighbours, and to about 0.03 electron. In our tests an imbalance of under 0.2 electron followed the gradient poorly."]}, "run_times": {"this_property": ["r²SCAN single point with electric field gradients (12 atoms, 1,008 k-points): 18 s on 16 vCPUs (Intel Xeon).", "r²SCAN single point with electric field gradients (12 atoms, 486 k-points): 24 s on 4 vCPUs (Intel Xeon).", "r²SCAN single point (12 atoms, 486 k-points): 50 s on 4 vCPUs (Intel Xeon).", "Together these used 9.7 vCPU-minutes."]}}